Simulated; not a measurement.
{"formula": "Ca4Al3CrSiBO14", "space_group": "P1", "property": "Bader charges", "method": {"name": "r²SCAN+U (U = 1 eV on Cr), with Bader's analysis of the density", "program": "our DFT code", "known_error": "In our tests on over 100 crystals, our DFT code's and VASP's mean charges of an element differed by 0.01 e in the median, and by about 0.3 e at most, in perchlorates, where our DFT code's match a calculation with all the electrons."}, "notes": ["Sites are numbered by element in the order of the structure's list, and are given only where an element's atoms differ by 0.05 e or more.", "A Bader charge is not an oxidation state: in a salt it's usually smaller, and in an alloy it also counts how the atoms share the space.", "Our own script averages the atoms' charges, and gives any maximum of the density on a bond between two like atoms of a non-metal or metalloid to those atoms.", "The remaining notes are on the crystal's structure and ground state.", "In our tests on oxides, the gap in r²SCAN with a U missed measured ones by 0.5 eV on average, and was about as often too wide as too narrow.", "r²SCAN+U can choose the wrong magnetic order, or give one to a crystal that really has none."], "caution": "The crystal's structure or ground state is in some doubt; see the notes after the results.", "values": {"mean_charges_e": {"Ca": 1.64, "Al": 2.56, "Cr": 1.97, "Si": 3.31, "B": 2.42, "O": -1.57}, "charges_of_unlike_sites_e": {"O1": -1.17, "O2": -1.62, "O3": -1.68, "O4": -1.69, "O5": -1.69, "O6": -1.69, "O7": -1.69, "O8": -1.36, "O9": -1.65, "O10": -1.65, "O11": -1.38, "O12": -1.4, "O13": -1.64, "O14": -1.62}, "mean_basin_volumes_Å3": {"Ca": 12.1, "Al": 3.5, "Cr": 8.2, "Si": 2.8, "B": 1.3, "O": 15.6}}, "structure": {"cell": {"a": 4.993, "b": 7.606, "c": 7.633, "alpha": 89.37, "beta": 88.82, "gamma": 90.07}, "sites": [["Ca", "1a", 0, 0, 0], ["Ca", "1a", -0.001, 0.823, 0.5316], ["Ca", "1a", 0.0293, 0.5119, 0.8642], ["Ca", "1a", 0.9873, 0.3229, 0.3255], ["Al", "1a", 0.4678, 0.2997, 0.0371], ["Al", "1a", 0.5032, 0.1399, 0.683], ["Al", "1a", 0.509, 0.6645, 0.1741], ["Cr", "1a", 0.5453, 0.5169, 0.5474], ["Si", "1a", 0.4488, 0.0108, 0.3258], ["B", "1a", 0.5637, 0.8014, 0.8301], ["O", "1a", 0.2056, 0.5199, 0.5446], ["O", "1a", 0.2804, 0.8043, 0.8314], ["O", "1a", 0.3072, 0.492, 0.1086], ["O", "1a", 0.3021, 0.0642, 0.512], ["O", "1a", 0.3105, 0.2431, 0.8431], ["O", "1a", 0.308, 0.8237, 0.2784], ["O", "1a", 0.3219, 0.1471, 0.1849], ["O", "1a", 0.6854, 0.6574, 0.7069], ["O", "1a", 0.6962, 0.7568, 0.9997], ["O", "1a", 0.7013, 0.9667, 0.7616], ["O", "1a", 0.7008, 0.3077, 0.5795], ["O", "1a", 0.716, 0.5866, 0.3465], ["O", "1a", 0.7687, 0.0105, 0.3266], ["O", "1a", 0.8097, 0.2994, 0.0411]], "relaxed_in": "r²SCAN+U (U = 1 eV on Cr)", "starting_structure": "a calculated one from the Materials Project"}, "ground_state": {"method": "r²SCAN+U", "program": "our DFT code", "energy_above_hull_meV_per_atom": 42, "magnetic_order": "ferromagnetic", "kind_of_order_is_decided_in_this_method": false}, "notes_on_the_results": {"notes": ["The remaining notes are on the crystal's structure and ground state.", "The magnetic order is undecided, since the lowest states are too close to rank with confidence.", "The gap depends on the order: in r²SCAN+U and on the same k-points, another state, with opposed spins and no net moment, has a gap that is 0.16 eV wider."]}, "run_times": {"this_property": ["Our DFT code, r²SCAN+U single point with Bader charges (24 atoms, 128 k-points, spin-polarised): 1.8 min on 16 vCPUs (AMD EPYC)."]}}